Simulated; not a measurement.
{"formula": "USi3", "space_group": "Pm-3m", "property": "relaxed structure and ground state", "method": {"name": "vdW-DF3-opt2", "program": "VASP 6.6.1", "in_general": "The crystal is relaxed with density functional theory in VASP, a plane-wave PAW code, using vdW-DF3-opt2, a nonlocal van der Waals functional, with spin. DFT starts from a learned potential's guess (PET-MAD or PET-OMat) where that lies near the starting structure, and from the starting structure too where the guess goes far. A few collinear magnetic orders are tried wherever a moment survives, and the relaxation keeps the starting symmetry unless such an order lowers it. All this is at 0 K, for perfectly ordered crystals, without zero-point energy, spin–orbit coupling or a Hubbard U. VASP gives the energies, forces and stresses, and our own optimiser moves the atoms and the cell, with the stress corrected for the finite cutoff.", "caveats": ["Spin–orbit coupling, which is left out, splits the 5f bands of uranium, and DFT can miss strong correlation in them, so the real states at the Fermi level may be quite different."]}, "notes": ["Uranium has no stable isotope, so this crystal is radioactive."], "values": {"volume_Å3_per_atom": 16.24, "density_g_per_cm3": 8.24, "formation_energy_eV_per_atom": -0.367, "band_gap_eV": 0.0, "magnetic_order": "none"}, "structure": {"cell": {"a": 4.02}, "sites": [["U", "1a", 0, 0, 0], ["Si", "3c", 0, 0.5, 0.5]], "relaxed_in": "vdW-DF3-opt2", "starting_structure": "a measured one from the Crystallography Open Database", "before_relaxation": {"space_group": "Pm-3m", "cell": {"a": 4.036}, "sites": [["U", "1a", 0, 0, 0], ["Si", "3c", 0, 0.5, 0.5]]}}, "measured": ["Measured at an unlisted temperature: a = 4.036 Å (Fiz.-Khim. Splavov Tugoplavkikh Soedin. Toriem Uranom, page 123, 1972; COD 1539619). The relaxed volume is 1.2% smaller."], "notes_on_the_results": {"notes": ["Relaxed USi₃: space group Pm-3m, 4 atoms in the primitive cell, 16.24 Å³ per atom, 8.24 g/cm³", "Neighbours: U has 12 Si at 2.84 Å [cuboctahedron]. Si has 4 U at 2.84 Å and 8 Si at 2.84 Å [cuboctahedron].", "Formation energy: −0.367 eV per atom, from α-U (space group Cmcm) and Si (space group Fd-3m).", "Magnetism: no moments survive from a start with parallel spins.", "Band gap (vdW-DF3-opt2): none, so it is a metal. The density of states at the Fermi level, averaged over about 0.1 eV, is 0.82 per eV per atom. Spin–orbit coupling, which is left out, splits the 5f bands of uranium, and DFT can miss strong correlation in them, so the real states at the Fermi level may be quite different."]}, "run_times": {"this_calculation": ["VASP, vdW-DF3-opt2 single point (4 atoms, 5×5×5 k-mesh, spin-polarised, light settings): 15 s on 16 vCPUs (AMD EPYC).", "The learned potential PET-OMat, finite-difference Hessian to precondition DFT's relaxation, 2 runs (4 atoms): 6 s each on 4 vCPUs (Intel Xeon).", "VASP, vdW-DF3-opt2 relaxation, 2 runs (4 atoms, 3 steps): 29 s (500 k-points) and 77 s (13×13×13 k-mesh) on 16 vCPUs (AMD EPYC).", "VASP, vdW-DF3-opt2 single point with band energies (4 atoms, 686 k-points, bands at 100 k-points): 32 s on 16 vCPUs (AMD EPYC).", "Together these used 42 vCPU-minutes."]}}